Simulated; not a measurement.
{"formula": "Na3Mn4F12", "space_group": "Im-3", "property": "electric field gradients and quadrupole couplings", "method": {"name": "r²SCAN+U (U = 1.7 eV on Mn)", "program": "dft", "known_error": "In our tests on 74 crystals, none a known magnet or with a U, 83 quadrupole couplings lay typically 10% from the measured ones, but small ones can be far off, and in four salts with nearly degenerate d orbitals Fe's Mössbauer splittings were mostly 1.6 to 3 times too large."}, "notes": ["The gradients are for atoms at rest. Vzz is the tensor's principal value of largest size. A coupling is the size of eQVzz/h, for the isotope's tabulated quadrupole moment Q (Stone, IAEA, INDC(NDS)-0833, 2021).", "The gradients are those of the magnetic state, whose order, uneven filling of the orbitals or slight distortion can give a site a gradient or an asymmetry that the structure's symmetry forbids. Where it makes a site's atoms differ, the largest is given. An NQR line leaves out the hyperfine field of that order, which would split it.", "The remaining notes are on the crystal's structure and ground state.", "r²SCAN+U can choose the wrong magnetic order, or give one to a crystal that really has none."], "caution": "Some of these results are doubtful; see the notes after them.", "structure": {"cell": {"a": 7.953}, "sites": [["Na", "6b", 0, 0.5, 0.5], ["Mn", "8c", 0.25, 0.25, 0.25], ["F", "24g", 0, 0.2078, 0.303]], "relaxed_in": "r²SCAN+U (U = 1.7 eV on Mn)", "starting_structure": "a calculated one from the Alexandria database"}, "values": {"sites": {"Na": {"Vzz_1e21_V_per_m2": 1.9, "asymmetry": 0.27, "Vzz_axis": "along ⟨100⟩", "isotope": "23Na", "quadrupole_coupling_size_MHz": 4.77, "highest_NQR_line_MHz": 2.41}, "Mn": {"Vzz_1e21_V_per_m2": 1.22, "asymmetry": 0.0, "isotope": "55Mn", "quadrupole_coupling_size_MHz": 9.75, "highest_NQR_line_MHz": 2.92}, "F": {"Vzz_1e21_V_per_m2": 7.88, "asymmetry": 0.19}}}, "ground_state": {"method": "r²SCAN+U", "program": "dft", "energy_above_hull_meV_per_atom": 15, "magnetic_order": "ferromagnetic"}, "notes_on_the_results": {"notes": ["At Mn and F, a coarser mesh of k-points may change the gradient by up to a quarter, or by 0.04 × 10²¹ V/m² where it is small.", "The remaining notes are on the crystal's structure and ground state.", "The electrons with a U may settle in several states, and this is the lowest that a search found in this cell.", "The crystal comes out as a metal with its U, which suits insulators: a U favours moments, and an order of charges or orbitals that would open a gap can be missed."]}, "run_times": {"this_property": ["r²SCAN+U single point with electric field gradients, 2 runs (19 atoms, spin-polarised): 24 s (864 k-points) and 38 s (7×7×7 k-mesh) on 16 vCPUs."]}}